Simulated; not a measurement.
{"formula": "Cs2Tm2USe6", "space_group": "C2/m", "property": "relaxed structure and formation energy", "method": {"name": "r²SCAN+rVV10", "program": "our DFT code", "known_error": "On compounds of Pa to Cm in our tests, with or without rVV10, it missed over 50 measured formation enthalpies by 0.07 to 0.08 eV per atom and 147 volumes by 2.2% on average. Its competing phases and elements may have used any of our builds. Put on one zero, their energies agreed within 0.13 meV per atom in nine of ten, but about one magnetic run in fifty ended in another state."}, "notes": ["A learned potential took the relaxation's first steps, and DFT finished it. No distortion of lower symmetry was looked for, except any that an order of spins or orbitals brings, so the crystal may be unstable against one.", "The values with spin–orbit coupling rest on a further run, with no atom moved and the spins started along c. All the others leave it out. With Pa to Cm we haven't tested the coupling's effect on the formation energy against measurement, and it can differ much between functionals and between programs.", "The hull is built from a list of measured and predicted phases of these elements, in the same method. Most of those were relaxed by a learned potential and then loosely by DFT, which in a few left the potential's cell as it was.", "A label such as Se1 counts that element's sites, in the structure's order.", "Our list of phases has no other structure of this formula, so none was compared.", "Tm is calculated as trivalent, with its 4f electrons held in the core, so their moment and levels are left out. Its PAW file is pslibrary's, regenerated with an added f projector that was set by agreement with VASP.", "Holding 4f in the core leaves false steps in formation energy from one lanthanide to the next. The energy above the hull mostly cancels these steps. A frozen 4f shell overstates the lanthanides' contraction. In our r²SCAN tests against measured cells, insulators' volumes were typically 2% too large with Pr or Nd and 1 to 2% too small with Dy to Tm, against 0.5% too large with Y, La or Lu. Tm's empty 4f level may really lie below the conduction band, and narrow the gap.", "A partly filled 5f shell has several states in r²SCAN, and a calculation can end in one that is up to 0.1 eV per atom above the lowest, with another gap and another ranking of the magnetic orders.", "The moments on uranium are the spins alone, without the orbital moment, which opposes the spin and is usually as large or larger. The real moments on uranium, and their order, may be quite different, or they may vanish.", "Uranium has no stable isotope, so this crystal is radioactive.", "Its gap is called direct or indirect in the zone of the magnetic cell, which is twice as large as the crystal's primitive cell and folds its bands. r²SCAN puts the filled 5f levels of uranium too high and the empty ones too low, so the real gap may be much wider than r²SCAN's.", "In our tests on compounds of Th, Pa and U, spin–orbit coupling's change in the formation energy was up to 0.08 eV per atom more positive in VASP than in our DFT code.", "Its values with spin–orbit coupling are our DFT code's without it, plus the changes that VASP finds in r²SCAN, since our DFT code can't add it with our PAW files that hold 4f electrons in the core.", "r²SCAN+rVV10 can choose the wrong magnetic order, or give one to a crystal that really has none."], "caution": "Some of these results are doubtful; see the notes after them.", "values": {"formation_energy_eV_per_atom": -1.901, "energy_above_hull_meV_per_atom": 0, "band_gap_eV": 0.84, "gap_is_direct": false, "least_direct_gap_eV": 0.85, "density_g_per_cm3": 5.88, "volume_Å3_per_atom": 33.78, "magnetic_order_without_4f_moments": "antiferromagnetic", "kind_of_order_is_decided_in_this_method": false, "net_moment_without_4f_moments_μB_per_formula_unit": 0.0, "formation_energy_with_spin_orbit_eV_per_atom": -1.889, "band_gap_with_spin_orbit_eV": 0.75, "dimensions_of_bonding": 3, "is_polar": false, "nearest_neighbours_Å": {"Tm–Se": 2.83, "U–Se": 2.84, "Cs–Se": 3.58}, "neighbours": {"Cs": "6 Se (2 at 3.58 and 4 at 3.59 Å)", "Tm": "6 Se at 2.83 Å [TmSe₆ octahedron, angles 87 to 93°]", "U": "6 Se (4 at 2.84 and 2 at 2.85 Å) [USe₆ octahedron]", "Se1": "2 Tm at 2.83 Å, 1 U at 2.85 Å and 2 Cs at 3.59 Å", "Se2": "2 Tm at 2.83 Å, 1 U at 2.84 Å and 2 Cs at 3.58 and 3.59 Å"}, "lowest_mixture_of_other_formulas": [{"formula": "CsTm3Se5", "space_group": "Pnma", "share_of_atoms": 0.409, "formation_energy_eV_per_atom": -2.145, "structure_is_by_analogy": true}, {"formula": "Cs2U2Se5", "space_group": "Cmce", "share_of_atoms": 0.409, "formation_energy_eV_per_atom": -1.59, "structure_is_from": "Alexandria"}, {"formula": "CsTmSe2", "space_group": "R-3m", "share_of_atoms": 0.182, "formation_energy_eV_per_atom": -2.029, "structure_is_by_analogy": true}], "energy_above_that_mixture_meV_per_atom": -4}, "structure": {"cell": {"a": 7.099, "b": 12.328, "c": 8.819, "beta": 105.64}, "sites": [["Cs", "4g", 0, 0.1668, 0], ["Tm", "4h", 0, 0.3333, 0.5], ["U", "2c", 0, 0, 0.5], ["Se", "4i", 0.2747, 0, 0.3166], ["Se", "8j", 0.229, 0.1671, 0.6832]], "relaxed_in": "r²SCAN+rVV10", "before_relaxation": {"source": "a calculated one from the Alexandria database", "space_group": "C2/m", "cell": {"a": 7.197, "b": 12.474, "c": 8.925, "beta": 105.84}, "sites": [["Cs", "4g", 0, 0.1675, 0], ["Tm", "4h", 0, 0.3332, 0.5], ["U", "2c", 0, 0, 0.5], ["Se", "4i", 0.2723, 0, 0.3195], ["Se", "8j", 0.2276, 0.1663, 0.6808]]}}, "notes_on_the_results": {"notes": ["Through its 6 Se, Tm shares edges with 3 Tm and 3 U. Through its 6 Se, U shares edges with 6 Tm. That count leaves out Cs.", "The formation energy is relative to bcc Cs, hcp Tm (taken without spin, though weak 5d moments would lower that metal by about 25 meV per atom in r²SCAN with 4f frozen), α-U and trigonal Se.", "The magnetic order is undecided, since the lowest states are too close to rank with confidence. The spins lie 7.1 Å or more apart and hardly couple, so they would be paramagnetic at all but the lowest temperatures.", "The gap depends on the order: in r²SCAN+rVV10 and on the same k-points, another state, with a net moment of 2.0 μB per formula unit, has a gap that is 0.08 eV narrower.", "In VASP's r²SCAN, the gap with spin–orbit coupling is 0.75 eV, against 0.84 eV without it."]}, "run_times": {"relaxation_and_ground_state": ["The learned potential PET-OMat, first guess at the structure, which DFT may not use (11 atoms): 6 s on 4 vCPUs (AMD EPYC).", "Our DFT code, r²SCAN+rVV10 single point, 2 runs (11 atoms): 13 s (48 k-points, light settings) and 39 s (30 k-points, spin-polarised) on 4 vCPUs (Intel Xeon).", "Our DFT code, r²SCAN+rVV10 single point, 11 runs (spin-polarised): from 7 s (11 atoms, 48 k-points, light settings) to 90 s (11 atoms, 144 k-points) on 16 vCPUs, summing to 6.4 min.", "Our DFT code, r²SCAN+rVV10 relaxation (11 atoms, 48 k-points, spin-polarised, 6 steps): 2.2 min on 16 vCPUs (Intel Xeon).", "Our DFT code, r²SCAN+rVV10 single point with band energies, 3 runs (22 atoms, 48 k-points, spin-polarised): from 1.8 min (bands at 15 k-points) to 6.8 min (bands at 130 k-points) on 16 vCPUs (Intel Xeon), summing to 12 min."]}}